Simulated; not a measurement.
{"material": "A free film of tetragonal (P4₂/nmc) Hf0.5Zr0.5O2 with (100) faces, 8 layers of cations thick, at its crystal's own lattice, with 1 × (HCl taken up) on each face of the cell", "series": ["A free film of tetragonal (P4₂/nmc) Hf0.5Zr0.5O2 with (100) faces, 8 layers of cations thick, at its crystal's own lattice, with both faces ended alike. What changes is the ending.", "A free film of a compound in the phase tetragonal (P4₂/nmc) with (100) faces, 8 layers of cations thick, at its crystal's own lattice, with 1 × (HCl taken up) on each face of the cell. What changes is the compound.", "A free film of Hf0.5Zr0.5O2 with faces that come from the fluorite cube's {110}, 8 layers of cations thick, at its crystal's own lattice, with 1 × (HCl taken up) on each face of the cell. What changes is the phase and its face.", "A free film of tetragonal (P4₂/nmc) Hf0.5Zr0.5O2 with (100) faces, 8 layers of cations thick, at its crystal's own lattice, with n × (HCl taken up) on each face of the cell. What changes is the number n."], "method": "Plane-wave PAW DFT in VASP 6.6.1, with static nuclei and a 600 eV cutoff, on a neutral periodic film of Hf8Zr8O32Cl2H2 with 14 Å of vacuum and a dipole correction. It was cut from the crystal's r²SCAN+rVV10 structure (indexed on a cell of 3.580, 3.580 and 5.181 Å at 90.0°, 90.0° and 90.0°), with a face of 5.181 × 7.160 Å at 90.0°. Hf and Zr fill alternate planes, which cross the film. Energies are on a 2×1 k-mesh that is shifted off Γ. Levels are on a 2×2 one with Γ, which can miss a band's edge, and so are HSE06's energies, as differences from r²SCAN+rVV10's. One-shot HSE06 is HSE06's energy and levels on r²SCAN+rVV10's orbitals, without self-consistency. There is no vibrational energy, substrate or electrode. The learned potential PET-MAD, with an electrostatic term of ours, relaxed 423 arrangements of a face on 1 cut of the crystal, with the inside held, and then 48 whole films. It also relaxed 5 starts made from the forms that like films take at another thickness or strain, in a smaller cell or in a like compound, or from its own with Hf and Zr exchanged. With steps from PET-MAD, r²SCAN+rVV10 relaxed 3 structures, and this is the lowest that keeps the phase. The others ended +0.07 and +0.07 eV from it. No larger cell was searched, and no other phase unless this film or a like one fell into it. Every atom was free, with no symmetry. The other functionals' values are single points on that structure and on its crystal's. By our own marks, a film keeps its phase if at most a twentieth of its middle layers' bonds break, as few are new, and as vectors they lie within 0.3 Å of the crystal's on average, and keep 40% of the differences between their lengths. A bond that moves by over 1.2 Å counts as broken.", "known_errors": ["We have no measured energy for this sort of ending.", "The crystals' ionisation energies in HSE06, one-shot or self-consistent, against 9 from photoemission on oxides and GaN: 7% off on average (our mark is 10%), and 3 are too large in size; the changes between them are 71% off (mark 50%), and 24 of 27 go the right way. This missed our marks.", "A search with twice the effort, from another seed, found a lower form, by over 0.02 J/m², in 3 of 34 films with an ending or moved ions that keep their phase. The largest gain was 0.09 J/m², or 8% of their mean surface energy.", "The records give the forms so found, but a film with no such start may have missed as much.", "With hydrogen on the faces, the levels depend on which of several nearly tied arrangements is lowest. In 33 of our first 94 watered films with several forms, those within 0.1 eV of each other differed by over 0.5 eV in the vacuum's step, and by up to 1.9 eV, or 30% of an ionisation energy.", "In PBEsol, Quantum ESPRESSO's energies for each area differ from VASP's by 1.1% on average, in 82 of our bare films.", "On average over the 306 of our bare Hf0.5Zr0.5O2 films that had both, one-shot HSE06 differs from self-consistent HSE06 by 0.2% in the energy for each area, +0.05 eV (+0.6%) in the ionisation energy and +0.13 eV (+2.4%) in the gap."], "doubts": ["Some of these results are doubtful; see the notes after them."], "thickness_at_the_crystal's_density_nm": 1.43, "r²SCAN+rVV10_phase": "Of the 96 bonds that its middle has as cut, it has broken 2, and it has made 0 new. As vectors they lie 0.19 Å from the crystal's, and have 94% of the differences between their lengths. The coordination there is 6.6. So it keeps its phase.", "energies": {"about": "The film's energy over that of its crystal and the gases, for the area of its two faces, so it's their mean. The cell takes up 2 HCl, as free molecules at 0 K.", "surface_energy_J_per_m2": {"r²SCAN+rVV10": 0.695, "r²SCAN": 0.514, "PBEsol": 0.475, "LDA": 0.57, "one-shot HSE06": 0.429, "spread_as_percent_of_the_main_value": 38}, "the_compound's_usual_phase": "monoclinic (P2₁/c)", "the_film's_energy_over_that_phase's_crystal_and_the_gases_meV_per_cation": {"r²SCAN+rVV10": 295.7, "r²SCAN": 262.5, "PBEsol": 244.3, "LDA": 249.4, "one-shot HSE06": 249.8}, "its_own_crystal's_part_of_that_meV_per_cation": {"r²SCAN+rVV10": 94.5, "r²SCAN": 113.7, "PBEsol": 106.7, "LDA": 84.5, "one-shot HSE06": 125.5}, "coverage": "2.70 × (HCl taken up) per nm²", "energy_of_the_change_from_the_bare_film_eV": {"for": "each (HCl taken up)", "r²SCAN+rVV10": -2.792, "r²SCAN": -2.62, "PBEsol": -2.487, "LDA": -2.922, "one-shot HSE06": -2.58, "methods_agree_on_the_sign": "yes"}}, "r²SCAN+rVV10_stress": {"about": "The film's stress beyond its crystal's, as the mean of its two faces. It's positive where a face would shrink, and x is along the cell's first axis.", "surface_stress_N_per_m": {"xx": -1.19, "yy": 1.82, "xy": 0.84}}, "levels_eV": {"the_top's_vacuum_over_the_bottom's": {"r²SCAN+rVV10": 0.0, "r²SCAN": 0.0, "PBEsol": 0.0, "LDA": 0.0}, "about_the_edges": "Against the vacuum beside each face. The film's own edges are its last filled and first empty levels, wherever in the film they lie. The crystal's edges are those of the bulk, placed by the mean potential at the middle layers' cations, so they leave out surface states and confinement.", "the_film's_own_edges": {"r²SCAN+rVV10": {"top": {"ionisation_energy": 8.02, "electron_affinity": 3.46}, "bottom": {"ionisation_energy": 8.02, "electron_affinity": 3.46}, "gap": 4.55}, "one-shot HSE06": {"top": {"ionisation_energy": 8.71, "electron_affinity": 2.96}, "bottom": {"ionisation_energy": 8.71, "electron_affinity": 2.96}, "gap": 5.75}}, "the_crystal's_edges": {"r²SCAN+rVV10": {"top": {"ionisation_energy": 8.16, "electron_affinity": 3.35}, "bottom": {"ionisation_energy": 8.16, "electron_affinity": 3.35}, "gap": 4.81}, "one-shot HSE06": {"top": {"ionisation_energy": 8.86, "electron_affinity": 2.85}, "bottom": {"ionisation_energy": 8.86, "electron_affinity": 2.84}, "gap": 6.01}}, "change_in_the_crystal's_ionisation_energy_from_the_bare_film_as_the_faces'_mean": {"r²SCAN+rVV10": 0.93, "one-shot HSE06": 0.93, "methods_agree_on_the_sign": "yes"}}, "r²SCAN+rVV10_structure": {"about": "Coordinations are Hoppe's effective ones, with their weighted bond lengths. An anion's charge is Bader's, with its hydrogens'. A face's anions are those down to 1.2 Å under its outer layer of cations.", "space_group_within_0.05_A": "P-1", "its_cut_leaves_two_like_faces": true, "the_crystal": {"coordination": 6.7, "bond_A": 2.15, "bader_charge_e": 2.68, "anions": ["8 O on 4 cations at 2.22 Å, -1.34 e"]}, "layers_of_cations_from_the_top": {"coordination": [5.9, 7.0, 6.5, 6.7, 6.7, 6.5, 7.0, 5.9], "bond_A": [2.129, 2.162, 2.142, 2.151, 2.151, 2.142, 2.162, 2.129], "bader_charge_e": [2.62, 2.68, 2.67, 2.68, 2.68, 2.67, 2.68, 2.62]}, "spacings_between_them_A": [1.453, 2.038, 1.646, 1.927, 1.645, 2.038, 1.452], "their_changes_from_the_crystal's_percent": [-18.9, 13.8, -8.1, 7.6, -8.1, 13.8, -18.9], "each_face's_anions_and_any_foreign_ones_inside": {"top": ["1 Cl on 1 cation at 2.41 Å, -0.68 e", "3 O on 3 cations at 2.09 Å, -1.30 e", "1 OH on 2 cations at 2.21 Å, -0.71 e"], "bottom": ["1 Cl on 1 cation at 2.41 Å, -0.68 e", "3 O on 3 cations at 2.09 Å, -1.30 e", "1 OH on 2 cations at 2.21 Å, -0.71 e"]}, "cell_A": [[5.181, 0.0, 0.0], [0.0, 7.16, 0.0], [0.0, 0.0, 31.0]], "fractional_positions": {"Cl": "0.9740 0.7959 0.7738; 0.5264 0.9548 0.2262", "H": "0.6830 0.0260 0.7342; 0.8180 0.7242 0.2658", "O": "0.7257 0.0833 0.7069; 0.3086 0.4891 0.7062; 0.8288 0.4929 0.7016; 0.2364 0.9930 0.6961; 0.8266 0.7731 0.6504; 0.3327 0.7290 0.6439; 0.3389 0.2647 0.6424; 0.8353 0.2474 0.6411; 0.2284 0.9994 0.5906; 0.7007 0.5215 0.5898; 0.7255 0.9936 0.5859; 0.1911 0.4962 0.5797; 0.3032 0.7586 0.5307; 0.8013 0.2554 0.5294; 0.8022 0.7467 0.5280; 0.3048 0.2404 0.5279; 0.1964 0.5097 0.4722; 0.6990 0.0034 0.4720; 0.6998 0.4948 0.4706; 0.1980 0.9916 0.4694; 0.3097 0.2540 0.4203; 0.7755 0.7565 0.4141; 0.8001 0.2289 0.4102; 0.2727 0.7508 0.4095; 0.6656 0.5029 0.3589; 0.1618 0.4855 0.3577; 0.1679 0.0212 0.3561; 0.6741 0.9771 0.3496; 0.2643 0.7571 0.3039; 0.6719 0.2573 0.2984; 0.1921 0.2611 0.2939; 0.7749 0.6672 0.2931", "Hf": "0.0825 0.7207 0.7001; 0.5731 0.4986 0.6531; 0.0241 0.2425 0.5825; 0.5133 0.9982 0.5303; 0.9879 0.7519 0.4697; 0.4770 0.5076 0.4175; 0.9277 0.2516 0.3469; 0.4183 0.0295 0.2999", "Zr": "0.0707 0.2553 0.6934; 0.5281 0.9969 0.6467; 0.0129 0.7487 0.5858; 0.5028 0.5022 0.5319; 0.9982 0.2479 0.4681; 0.4880 0.0014 0.4142; 0.9727 0.7533 0.3533; 0.4301 0.4949 0.3066"}}, "notes_on_the_results": {"doubts": ["The bare film that its change counts from is only metastable, 0.30 J/m² over one that has left the phase, in r²SCAN+rVV10."]}, "run_times": ["a crystal's r²SCAN+rVV10 relaxation in VASP, with steps from PET-MAD, 6 runs (12 to 24 atoms): 246 to 776 s each on 16 vCPUs (AMD EPYC, Intel Xeon).", "a search of the faces with the learned potential PET-MAD, 5 runs (48 to 52 atoms): 205 to 532 s each on 16 vCPUs (AMD EPYC, Intel Xeon).", "a film's r²SCAN+rVV10 relaxation in VASP, with steps from PET-MAD, 9 runs (48 to 52 atoms): 523 to 2,118 s each on 16 vCPUs (AMD EPYC, Intel Xeon).", "relaxations with the learned potential PET-MAD, 4 runs (48 to 52 atoms): 25 to 115 s each on 8 vCPUs (AMD EPYC, Intel Xeon).", "a film's single points in VASP, in r²SCAN+rVV10, r²SCAN, PBEsol and the LDA, with Bader's charges by critic2, 2 runs (48 to 52 atoms): 648 to 842 s each on 16 vCPUs (AMD EPYC, Intel Xeon).", "a film's one-shot HSE06 single point in VASP, after one in r²SCAN+rVV10, 2 runs (48 to 52 atoms): 612 to 849 s each on 16 vCPUs (AMD EPYC).", "a crystal's single points in VASP, in r²SCAN+rVV10, r²SCAN, PBEsol and the LDA, with Bader's charges by critic2 (12 atoms): 167 s on 8 vCPUs (AMD EPYC).", "a crystal's one-shot HSE06 single point in VASP, after one in r²SCAN+rVV10, 3 runs (12 atoms): 121 to 210 s each on 8 vCPUs (AMD EPYC, Intel Xeon).", "a crystal's single points in VASP, in r²SCAN+rVV10, r²SCAN, PBEsol and the LDA, with Bader's charges by critic2, 2 runs (12 atoms): 173 to 322 s each on 16 vCPUs (AMD EPYC).", "a film's HSE06 single point in VASP, after one in r²SCAN+rVV10 (48 atoms): 4,348 s on 32 vCPUs (AMD EPYC).", "a crystal's HSE06 single point in VASP, after one in r²SCAN+rVV10 (12 atoms): 1,375 s on 32 vCPUs (AMD EPYC).", "a molecule's r²SCAN+rVV10 relaxation in VASP, and its single points in the other functionals (2 atoms): 239 s on 16 vCPUs (AMD EPYC)."]}